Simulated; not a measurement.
{"formula": "LaCeSe2S", "space_group": "Cmcm", "property": "a calculation that gave no result", "of": {"calculation": "magnetocrystalline anisotropy", "settings": {"functional": "r2SCAN", "self-consistent": false}}, "method": {"name": "magnetocrystalline anisotropy, for the crystal as relaxed in r²SCAN+rVV10", "program": "dft"}, "notes": ["The remaining notes are on the crystal's structure and ground state.", "r²SCAN leaves the 4f electron of trivalent Ce at the Fermi level, which can make an insulator a metal. A partly filled 4f shell has several states in r²SCAN, and a calculation can end in one that is up to 0.1 eV per atom above the lowest.", "r²SCAN+rVV10 can give a metal moments that are too large, or that the real one lacks, and can choose the wrong order."], "caution": "The crystal's structure or ground state is in some doubt; see the notes after the results.", "structure": {"cell": {"a": 4.183, "b": 13.701, "c": 9.767}, "sites": [["La", "4c", 0, 0.262, 0.25], ["Ce", "4a", 0, 0, 0], ["Se", "8f", 0, 0.3532, 0.5655], ["S", "4c", 0, 0.9032, 0.25]], "relaxed_in": "r²SCAN+rVV10", "starting_structure": "a calculated one from the Alexandria database"}, "ground_state": {"method": "r²SCAN+rVV10", "program": "dft", "energy_above_hull_meV_per_atom": 19, "magnetic_order": "ferromagnetic", "kind_of_order_is_decided_in_this_method": false}, "notes_on_the_results": {"notes": ["The anisotropy is not settled, since the spins' response to spin–orbit coupling could not be solved.", "The remaining notes are on the crystal's structure and ground state.", "The magnetic order is undecided, since the lowest states are too close to rank with confidence.", "The ground state's bands, in r²SCAN+rVV10, touch or overlap only slightly, and that functional can close a real gap."]}, "run_times": {"this_calculation": ["r²SCAN single point with force-theorem magnetic anisotropy, stopped by an error (10 atoms, 144 k-points, spin-polarised): 61 s on 16 vCPUs (AMD EPYC)."]}}